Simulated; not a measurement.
{"formula": "YRuSi", "space_group": "Pnma", "property": "shifts of the vibrations at Γ with pressure", "method": {"name": "harmonic modes at Γ, from force constants by perturbation theory in r²SCAN, in cells with 2% less and more volume, with the shape and atoms relaxed", "program": "The DFT code, with our own scripts for the modes and their slopes", "known_error": "In our only test on a metal, Sb, the slope was nearly twice the measured one, while in 14 insulators without moments, half of 62 measured slopes, all under 10 cm⁻¹ per GPa, were met within 0.4."}, "notes": ["A Grüneisen parameter is −d ln ν/d ln V, and a slope is that times the frequency over the bulk modulus, both at zero pressure and 0 K.", "In our tests, two codes' Grüneisen parameters differed by up to 0.15 for lines above 170 cm⁻¹, and mostly by up to 0.4 for those from 90 to 150, and none under 90 was compared. For a line near 90 cm⁻¹ that pressure softens fast, they were −5.9 and −4.4.", "In our tests on 20 non-magnetic metals in r²SCAN, 1.5 times the k-points along each axis changed the highest line's Grüneisen parameter by 3% or less in 18, and by 10 and 14% in the other two.", "The k-points can move a metal's low modes far: in our tests a denser mesh raised one by half in one metal, and made a large imaginary one real in another.", "The remaining notes are on the crystal's structure and ground state.", "A real form can lie above another if it is made at high pressure or temperature. DFT can also misrank two forms, as r²SCAN puts rutile above anatase, and hcp Co above bcc."], "caution": "Some of these results are doubtful; see the notes after them.", "values": {"highest_mode_slope_cm-1_per_GPa": 3.9, "highest_mode_gruneisen_parameter": 1.51, "least_gruneisen_parameter_of_modes_from_50_cm-1": 0.9, "modes": [{"frequency_cm-1": 118, "symmetry": "B3u", "allowed_in": "infrared", "gruneisen_parameter": 2.4, "slope_cm-1_per_GPa": 2.1, "kinetic_energy_and_motion": "Y 67%, Ru 33%"}, {"frequency_cm-1": 121, "symmetry": "Ag", "allowed_in": "Raman", "gruneisen_parameter": 2.2, "slope_cm-1_per_GPa": 1.9, "kinetic_energy_and_motion": "Y 96%"}, {"frequency_cm-1": 125, "symmetry": "Au", "allowed_in": "neither Raman nor infrared", "gruneisen_parameter": 1.6, "slope_cm-1_per_GPa": 1.4, "kinetic_energy_and_motion": "Ru 79%, Y 18%"}, {"frequency_cm-1": 129, "symmetry": "B3g", "allowed_in": "Raman", "gruneisen_parameter": 1.4, "slope_cm-1_per_GPa": 1.3, "kinetic_energy_and_motion": "Ru 80%, Y 17%"}, {"frequency_cm-1": 130, "symmetry": "B1u", "allowed_in": "infrared", "gruneisen_parameter": 1.2, "slope_cm-1_per_GPa": 1.2, "kinetic_energy_and_motion": "Ru 59%, Y 28%"}, {"frequency_cm-1": 131, "symmetry": "B2g", "allowed_in": "Raman", "gruneisen_parameter": 1.7, "slope_cm-1_per_GPa": 1.6, "kinetic_energy_and_motion": "Y 75%, Ru 17%"}, {"frequency_cm-1": 136, "symmetry": "Ag", "allowed_in": "Raman", "gruneisen_parameter": 1.5, "slope_cm-1_per_GPa": 1.5, "kinetic_energy_and_motion": "Ru 90%"}, {"frequency_cm-1": 138, "symmetry": "B3u", "allowed_in": "infrared", "gruneisen_parameter": 2.0, "slope_cm-1_per_GPa": 2.0, "kinetic_energy_and_motion": "Y 70%, Ru 23%"}, {"frequency_cm-1": 140, "symmetry": "B1g", "allowed_in": "Raman", "gruneisen_parameter": 1.7, "slope_cm-1_per_GPa": 1.7, "kinetic_energy_and_motion": "Ru 46%, Y 45%"}, {"frequency_cm-1": 149, "symmetry": "Au", "allowed_in": "neither Raman nor infrared", "gruneisen_parameter": 1.7, "slope_cm-1_per_GPa": 1.9, "kinetic_energy_and_motion": "Y 82%, Ru 18%"}, {"frequency_cm-1": 153, "symmetry": "B1u", "allowed_in": "infrared", "gruneisen_parameter": 2.3, "slope_cm-1_per_GPa": 2.5, "kinetic_energy_and_motion": "Ru 63%, Y 37%"}, {"frequency_cm-1": 153, "symmetry": "B2u", "allowed_in": "infrared", "gruneisen_parameter": 1.9, "slope_cm-1_per_GPa": 2.1, "kinetic_energy_and_motion": "Y 50%, Ru 49%"}, {"frequency_cm-1": 155, "symmetry": "B1g", "allowed_in": "Raman", "gruneisen_parameter": 1.7, "slope_cm-1_per_GPa": 1.9, "kinetic_energy_and_motion": "Ru 52%, Y 47%"}, {"frequency_cm-1": 163, "symmetry": "Ag", "allowed_in": "Raman", "gruneisen_parameter": 0.9, "slope_cm-1_per_GPa": 1.1, "kinetic_energy_and_motion": "Y 50%, Ru 48%"}, {"frequency_cm-1": 163, "symmetry": "B2g", "allowed_in": "Raman", "gruneisen_parameter": 2.1, "slope_cm-1_per_GPa": 2.5, "kinetic_energy_and_motion": "Ru 89%"}, {"frequency_cm-1": 173, "symmetry": "B1u", "allowed_in": "infrared", "gruneisen_parameter": 1.81, "slope_cm-1_per_GPa": 2.3, "kinetic_energy_and_motion": "Y 85%"}, {"frequency_cm-1": 174, "symmetry": "Ag", "allowed_in": "Raman", "gruneisen_parameter": 1.67, "slope_cm-1_per_GPa": 2.1, "kinetic_energy_and_motion": "Ru 49%, Y 40%"}, {"frequency_cm-1": 175, "symmetry": "B3u", "allowed_in": "infrared", "gruneisen_parameter": 2.01, "slope_cm-1_per_GPa": 2.6, "kinetic_energy_and_motion": "Ru 87%"}, {"frequency_cm-1": 183, "symmetry": "B2g", "allowed_in": "Raman", "gruneisen_parameter": 1.66, "slope_cm-1_per_GPa": 2.2, "kinetic_energy_and_motion": "Y 74%, Ru 25%"}, {"frequency_cm-1": 183, "symmetry": "B3g", "allowed_in": "Raman", "gruneisen_parameter": 1.65, "slope_cm-1_per_GPa": 2.2, "kinetic_energy_and_motion": "Y 83%, Ru 16%"}, {"frequency_cm-1": 189, "symmetry": "B2g", "allowed_in": "Raman", "gruneisen_parameter": 1.16, "slope_cm-1_per_GPa": 1.6, "kinetic_energy_and_motion": "Ru 65%, Y 33%"}, {"frequency_cm-1": 251, "symmetry": "Ag", "allowed_in": "Raman", "gruneisen_parameter": 2.47, "slope_cm-1_per_GPa": 4.5, "kinetic_energy_and_motion": "Si 86%; stretches Ru–Si"}, {"frequency_cm-1": 259, "symmetry": "B1u", "allowed_in": "infrared", "gruneisen_parameter": 2.29, "slope_cm-1_per_GPa": 4.3, "kinetic_energy_and_motion": "Si 87%; stretches Ru–Si"}, {"frequency_cm-1": 277, "symmetry": "B3u", "allowed_in": "infrared", "gruneisen_parameter": 1.96, "slope_cm-1_per_GPa": 4.0, "kinetic_energy_and_motion": "Si 92%; stretches Ru–Si"}, {"frequency_cm-1": 278, "symmetry": "B2g", "allowed_in": "Raman", "gruneisen_parameter": 1.97, "slope_cm-1_per_GPa": 4.0, "kinetic_energy_and_motion": "Si 89%; stretches Ru–Si"}, {"frequency_cm-1": 307, "symmetry": "Au", "allowed_in": "neither Raman nor infrared", "gruneisen_parameter": 1.39, "slope_cm-1_per_GPa": 3.1, "kinetic_energy_and_motion": "Si 96%; stretches Ru–Si"}, {"frequency_cm-1": 309, "symmetry": "B3g", "allowed_in": "Raman", "gruneisen_parameter": 1.55, "slope_cm-1_per_GPa": 3.5, "kinetic_energy_and_motion": "Si 96%; stretches Ru–Si"}, {"frequency_cm-1": 320, "symmetry": "B2u", "allowed_in": "infrared", "gruneisen_parameter": 1.47, "slope_cm-1_per_GPa": 3.4, "kinetic_energy_and_motion": "Si 87%; stretches Ru–Si"}, {"frequency_cm-1": 324, "symmetry": "B1g", "allowed_in": "Raman", "gruneisen_parameter": 1.46, "slope_cm-1_per_GPa": 3.4, "kinetic_energy_and_motion": "Si 89%; stretches Ru–Si"}, {"frequency_cm-1": 341, "symmetry": "B1u", "allowed_in": "infrared", "gruneisen_parameter": 1.59, "slope_cm-1_per_GPa": 3.9, "kinetic_energy_and_motion": "Si 86%; stretches Ru–Si"}, {"frequency_cm-1": 343, "symmetry": "B3u", "allowed_in": "infrared", "gruneisen_parameter": 1.52, "slope_cm-1_per_GPa": 3.8, "kinetic_energy_and_motion": "Si 87%; stretches Ru–Si"}, {"frequency_cm-1": 346, "symmetry": "Ag", "allowed_in": "Raman", "gruneisen_parameter": 1.61, "slope_cm-1_per_GPa": 4.0, "kinetic_energy_and_motion": "Si 93%; stretches Ru–Si"}, {"frequency_cm-1": 354, "symmetry": "B2g", "allowed_in": "Raman", "gruneisen_parameter": 1.51, "slope_cm-1_per_GPa": 3.9, "kinetic_energy_and_motion": "Si 97%; stretches Ru–Si"}], "bulk_modulus_GPa": 138, "percent_change_of_axes_for_1_percent_of_volume": {"a": 0.32, "b": 0.24, "c": 0.44}}, "structure": {"cell": {"a": 6.997, "b": 4.322, "c": 7.084}, "sites": [["Y", "4c", 0.0138, 0.25, 0.1871], ["Ru", "4c", 0.3477, 0.25, 0.9329], ["Si", "4c", 0.1942, 0.25, 0.6054]], "relaxed_in": "r²SCAN", "starting_structure": "a calculated one from the Materials Project"}, "ground_state": {"method": "r²SCAN", "program": "dft", "energy_above_hull_meV_per_atom": 20, "magnetic_order": "none"}, "notes_on_the_results": {"notes": ["If it's really a metal, free electrons largely hide the infrared lines.", "A separate calculation of its harmonic spectrum, by frozen waves, found no imaginary mode at its own wavevectors.", "The remaining notes are on the crystal's structure and ground state.", "The crystal lies 20 meV per atom above another structure of this formula, one built by analogy with a form of GdRuSi, in space group P4/nmm."]}, "run_times": {"this_property": ["r²SCAN relaxation in a fixed cell, 8 runs (12 atoms, 400 k-points): from 14 s (2 steps) to 25 s (4 steps) on 16 vCPUs (AMD EPYC), summing to 2.4 min.", "r²SCAN DFPT Γ-point phonons with their ground state, 3 runs (12 atoms, 400 k-points): 13 to 16 min each on 16 vCPUs (AMD EPYC), summing to 42 min.", "Together these used 12 vCPU-hours."]}}